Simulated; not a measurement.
{"formula": "Y3Co2Al3", "space_group": "Pnma", "property": "magnetic ground state among collinear orders", "method": {"name": "r²SCAN", "program": "dft", "known_error": "On metals of V to Ni other than oxides and halides in our tests, it told rightly whether a magnet has a net moment or is an antiferromagnet in 82 of 96, made strong magnets' net moments 14% too large on average, and gave moments to 13 of 22 that have no magnetic order. Its competing phases and elements may have used any of our builds. Put on one zero, their energies agreed within 0.13 meV per atom in nine of ten, but about one magnetic run in fifty ended in another state."}, "notes": ["The moments are spins alone, and a site's is that within a sphere whose radius is about 0.4 of its atom's shortest bond.", "r²SCAN puts the magnetic metals Cr, Fe and Co too low in energy beside many of their compounds, so one that has been made can seem unstable, most of all where that element is among its competing phases.", "Plain r²SCAN's moments in the antiferromagnetic metals that we tested were about right where the measured ones are large, but 1 to 2 μB too high where those are about 2 μB or less. Plain r²SCAN also gives moments, small or large, to many metals that have no magnetic order."], "caution": "Some of these results are doubtful; see the notes after them.", "structure": {"cell": {"a": 7.506, "b": 14.847, "c": 5.769}, "sites": [["Y", "4c", 0.1745, 0.25, 0.1353], ["Y", "8d", 0.0353, 0.1077, 0.6141], ["Co", "8d", 0.1309, 0.605, 0.8796], ["Al", "4c", 0.3291, 0.25, 0.6141], ["Al", "8d", 0.1646, 0.0365, 0.1044]], "relaxed_in": "r²SCAN", "starting_structure": "a calculated one from the Alexandria database"}, "values": {"magnetic_order": "antiferromagnetic", "kind_of_order_is_decided_in_this_method": true, "net_moment_μB_per_formula_unit": 0.0, "site_moments_μB": {"Co": [1.11, -1.11]}, "list_of_orders": [{"order": "the ground state's order (spins opposed in all of the Co–Co pairs at 3.94 Å, all at 4.04 Å and all at 4.31 Å)", "energy_meV_per_magnetic_atom": -36}, {"order": "spins opposed in none of the Co–Co pairs at 3.94 Å, all at 4.04 Å and none at 4.31 Å", "energy_meV_per_magnetic_atom": -15.5}, {"order": "spins opposed in all of the Co–Co pairs at 3.94 Å, half at 4.04 Å and all at 4.31 Å", "energy_meV_per_magnetic_atom": -9.0}, {"order": "spins opposed in all of the Co–Co pairs at 3.94 Å, none at 4.04 Å and all at 4.31 Å (0.9 μB on Co)", "energy_meV_per_magnetic_atom": -6.6}, {"order": "parallel spins (0.6 μB on Co)", "energy_meV_per_magnetic_atom": 0}]}, "ground_state": {"method": "r²SCAN", "program": "dft", "energy_above_hull_meV_per_atom": 53}, "notes_on_the_results": {"notes": ["By their coarse meshes of k-points, the list's energies can be several meV off.", "Spins are opposed in all of the Co–Co pairs at 3.94 Å and in all at 4.04 Å.", "This is the lowest state found from 41 collinear starts. The list's distances and energies, per Co, are from rougher runs with fewer k-points, on one structure close to the final one. With the two compared states relaxed and with the full k-points, this state lies 27 meV per Co below parallel spins. The list leaves out further states, from −4.6 up."]}}